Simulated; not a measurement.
{"formula": "SrNiPdSi2", "space_group": "I-4m2", "property": "electric field gradients and quadrupole couplings", "method": {"name": "r²SCAN", "program": "our DFT code", "known_error": "In our tests on 74 crystals, 83 quadrupole couplings of various elements lay typically 10% from the measured ones, and within 25% four times in five, though small ones can be far off."}, "notes": ["The gradients are for atoms at rest. Vzz is the tensor's principal value of largest size. A coupling is the size of eQVzz/h, for the isotope's tabulated quadrupole moment Q (Stone, IAEA, INDC(NDS)-0833, 2021).", "The gradient at Pd is what is left of large parts that cancel. In our repeats of gradients over 0.3 × 10²¹ V/m² that passed our other checks, our DFT code's and VASP's sizes differed by over a quarter at 3 of 36 sites of Pd and 12 of 55 of Pt.", "The gradient at Ni is less sure than the known error says. In our repeats of gradients over 0.3 × 10²¹ V/m² that passed our other checks, our DFT code's and VASP's sizes differed by over a quarter at 17 of 48 sites of Ni and 12 of 44 of Ir, against 4% of all others."], "caution": "Some of these results are doubtful; see the notes after them.", "values": {"sites": {"Sr": {"Vzz_1e21_V_per_m2": -1.83, "asymmetry": 0.0, "isotope": "87Sr", "quadrupole_coupling_size_MHz": 13.5, "highest_NQR_line_MHz": 2.24}, "Ni": {"Vzz_1e21_V_per_m2": -0.44, "asymmetry": 0.0, "Vzz_axis": "along c", "isotope": "61Ni", "quadrupole_coupling_size_MHz": 1.71, "highest_NQR_line_MHz": 0.855}, "Pd": {"Vzz_1e21_V_per_m2": 2.42, "asymmetry": 0.0, "isotope": "105Pd", "quadrupole_coupling_size_MHz": 38.6, "highest_NQR_line_MHz": 11.6}, "Si": {"Vzz_1e21_V_per_m2": 2.62, "asymmetry": 0.19}}}, "structure": {"cell": {"a": 4.195, "c": 9.989}, "sites": [["Sr", "2a", 0, 0, 0], ["Ni", "2c", 0, 0.5, 0.25], ["Pd", "2d", 0, 0.5, 0.75], ["Si", "4e", 0, 0, 0.3671]], "relaxed_in": "r²SCAN", "starting_structure": "a calculated one from the Alexandria database"}, "ground_state": {"method": "r²SCAN", "program": "our DFT code", "energy_above_hull_meV_per_atom": 53, "magnetic_order": "none"}, "notes_on_the_results": {"notes": ["At Ni, a coarser mesh of k-points changes the gradient by 12%.", "By Löwdin's projections, Ni's d orbitals hold 8.88 electrons, and dxy + dx²−y² − (dxz + dyz)/2 − dz² is −0.04, with z along the axis of Vzz. These counts move charge from anions to cations, so they compare only between sites with like neighbours, and to about 0.03 electron. A positive imbalance makes Vzz more positive, but uneven p orbitals, which aren't counted, often outweigh it.", "At Sr, Pd and Si, a coarser mesh of k-points may change the gradient by up to a quarter, or by 0.04 × 10²¹ V/m² where it is small."]}, "run_times": {"this_property": ["Our DFT code, r²SCAN single point with electric field gradients, 2 runs (5 atoms): 18 s (2,025 k-points) and 30 s (4,500 k-points) on 4 vCPUs (AMD EPYC).", "Our DFT code, r²SCAN single point (5 atoms, 972 k-points): 12 s on 4 vCPUs (AMD EPYC).", "Together these used 4.0 vCPU-minutes."]}}